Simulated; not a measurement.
{"formula": "LaCuMgFeO6", "space_group": "Pc", "property": "Bader charges", "method": {"name": "r²SCAN+U (U = 3 eV on Cu and 2.5 eV on Fe), with Bader's analysis of the density", "program": "our DFT code", "known_error": "In our tests on over 100 crystals, our DFT code's and VASP's mean charges of an element differed by 0.01 e in the median, and by about 0.3 e at most, in perchlorates, where our DFT code's match a calculation with all the electrons."}, "notes": ["Sites are numbered by element in the order of the structure's list, and are given only where an element's atoms differ by 0.05 e or more.", "A Bader charge is not an oxidation state: in a salt it's usually smaller, and in an alloy it also counts how the atoms share the space.", "Our own script averages the atoms' charges, and gives any maximum of the density on a bond between two like atoms of a non-metal or metalloid to those atoms.", "The remaining notes are on the crystal's structure and ground state.", "In our tests on oxides, the gap in r²SCAN with a U missed measured ones by 0.5 eV on average, and was about as often too wide as too narrow.", "r²SCAN+U can choose the wrong magnetic order, or give one to a crystal that really has none."], "structure": {"cell": {"a": 5.143, "b": 5.309, "c": 9.453, "beta": 120.58}, "sites": [["La", "2a", 0, 0.2097, 0], ["Cu", "2a", 0.2459, 0.2439, 0.7507], ["Mg", "2a", 0.4321, 0.3075, 0.4881], ["Fe", "2a", 0.7248, 0.2604, 0.2486], ["O", "2a", 0.0445, 0.4775, 0.8132], ["O", "2a", 0.0978, 0.0453, 0.3038], ["O", "2a", 0.3949, 0.5008, 0.1833], ["O", "2a", 0.4608, 0.0467, 0.6779], ["O", "2a", 0.5896, 0.2958, 0.0316], ["O", "2a", 0.7957, 0.2382, 0.4566]], "relaxed_in": "r²SCAN+U (U = 3 eV on Cu and 2.5 eV on Fe)", "starting_structure": "a calculated one from the Alexandria database"}, "values": {"mean_charges_e": {"La": 2.17, "Cu": 1.25, "Mg": 1.77, "Fe": 1.93, "O": -1.19}, "charges_of_unlike_sites_e": {"O1": -1.2, "O2": -1.22, "O3": -1.15, "O4": -1.17, "O5": -1.16, "O6": -1.23}, "mean_basin_volumes_Å3": {"La": 16.9, "Cu": 8.6, "Mg": 5.2, "Fe": 6.8, "O": 12.3}}, "ground_state": {"method": "r²SCAN+U", "program": "our DFT code", "energy_above_hull_meV_per_atom": 141, "magnetic_order": "antiferromagnetic"}, "run_times": {"this_property": ["Our DFT code, r²SCAN+U single point with Bader charges (40 atoms, 200 k-points, spin-polarised): 3.2 min on 16 vCPUs (AMD EPYC)."]}}